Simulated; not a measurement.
{"formula": "SiSeS", "space_group": "Cmmm", "property": "point defect", "of": {"defect": "interstitial H"}, "method": {"name": "r²SCAN+rVV10 supercell at one k-point, searched from several starting structures in PBEsol, corrected for its size, and set against HSE06's band edges", "program": "VASP 6.6.1, with our DFT code for the band edges and the permittivity, and pydefect 0.10.1 for the correction", "known_error": "Hydrogen's levels were 0.07 eV from measured ones on average in eight semiconductors, though in wide gaps it came out deep where a shallow state is also seen; formation energies were 0.5 eV off for Schottky and Frenkel pairs, nearly all in halides, and a like calculation of neutral oxygen vacancies was 0.8 eV off."}, "notes": ["Charges from +1 to −3 were calculated, in a supercell of 48 atoms whose images lie 11.0 Å apart. There, at one mean-value k-point, away from Γ, VASP relaxed 17 defect structures with PBEsol, and then, with r²SCAN+rVV10, the best at each charge that the defect held. A relaxation stops, often at its first step in the second functional, once it is predicted to gain under 4 meV more in the first or 8 meV in the second, and that gain is counted. One that runs out of steps may have up to 50 meV left. The size correction (after Kumagai and Oba) uses a static permittivity of 3.8 to 8.2 by axis.", "H₂ is taken as no richer than at 1000 K and 1 bar, and all else is at 0 K. Steam and hydrogen's other gaseous compounds are counted only as solids at 0 K, so in a crystal that hydrogen reduces easily the true formation energy is higher.", "Only its likeliest places were calculated, so a lower one may have been missed. Only the nearest neighbours are listed, so longer bonds may be left out. HSE06 often makes so wide a gap too narrow, by a few tenths of an eV or, in the widest, by over 2 eV, so levels may lie further from one edge or both than is given, and one just inside the true gap may be missed. The edges' error also passes into the formation energies of charged states, and of those with a shallow or localised carrier.", "The remaining notes are on the crystal's structure and ground state.", "The gap in r²SCAN+rVV10 is typically 20 to 30% too narrow, by our tests."], "values": {"host_band_gap_eV": 3.04, "stable_charges": [1, -1], "transition_levels": [{"charges": "+1/-1", "above_valence_band_eV": 1.73, "below_conduction_band_eV": 1.31}], "formation_energy_with_fermi_level_at_valence_band_top_eV": {"+1": 0.14, "-1": 3.6}, "formation_energy_with_fermi_level_in_mid_gap_eV": 1.66, "growth_for_these_energies": {"favours_the_defect": "most", "chemical_potentials_from_elements_at_0_K_eV": {"H": -0.71}, "in_equilibrium_with": ["H₂ gas at 1000 K and 1 bar"]}}, "structure": {"cell": {"a": 9.968, "b": 8.499, "c": 3.508}, "sites": [["Si", "4g", 0.139, 0, 0], ["Se", "4h", 0.2869, 0, 0.5], ["S", "4i", 0, 0.1907, 0]], "relaxed_in": "r²SCAN+rVV10", "starting_structure": "a calculated one from the Alexandria database"}, "ground_state": {"method": "r²SCAN+rVV10", "program": "our DFT code", "energy_above_hull_meV_per_atom": 16, "magnetic_order": "none"}, "notes_on_the_results": {"notes": ["Aligned by the mean electrostatic potential, HSE06's valence-band top lies 0.42 eV below r²SCAN+rVV10's, and its conduction-band bottom 0.21 eV above r²SCAN+rVV10's, whose gap is 2.41 eV with the supercell's settings. Unless it is said below, a deep level stays put while those edges move, so its depth changes by that edge's shift.", "The level (+1/−1) takes more than one electron at once (negative U), and there the charge 0 lies 0.18 eV higher with its electron self-trapped (and its self-interaction taken out).", "At a charge of +1, it has 1 S at 1.50 Å. At a charge of −1, it has 2 Si at 1.63 to 1.87 Å, and one Si atom has moved 0.8 Å towards it.", "The following capture's numbers are only for information, and aren't settled, since one of its two states is never stable. At a charge of 0 the defect can capture a hole from the valence-band top, which frees 1.91 eV. The atoms then move, by 5.5 amu^½ Å in mass-weighted distance, and give 1.02 eV to phonons, so the emission peaks at 0.89 eV. Of that relaxation, 0.07 eV is the correction for the cell's size, mostly for the ions' polarisation beyond it. The motion and its forces are only those within the cell. By the forces that set off that motion, the phonons' mean energy is 32 meV, and so the Huang–Rhys factor is 32. That makes the band 0.42 eV wide at half its height in the cold, and 0.57 eV at 300 K. The two states' parabolas cross 0.19 eV up, which is the classical barrier to capture without light. Any error in HSE06's gap passes into these energies. This capture is at the level (+1/0), 1.91 eV above the valence-band top and 1.13 eV below the conduction-band bottom. That isn't among the levels above, since the state at a charge of 0 misses being stable by 0.18 eV where it comes nearest. In that state the electron traps itself. 32% of its orbital is on one Si, with 20% on one S and 30% in all on two Se nearby. The Si's 2 bonds to S, of 2.12 to 2.24 Å, lengthen by between 0.05 and 0.45 Å, and its 2 bonds to Se, of 2.26 Å, lengthen by 0.08 Å. The Si moves 0.27 Å relative to those neighbours.", "With the Fermi level at the valence-band top, the formation energy is 2.05 eV at a charge of 0. By these runs that charge is never stable."]}, "run_times": {"this_property": ["Our DFT code, r²SCAN single point, 2 runs (6 atoms): 6 s (64 k-points) and 10 s (288 k-points) on 4 vCPUs (AMD EPYC).", "Our DFT code, r²SCAN single point with band energies, 2 runs (6 atoms, 64 k-points): 6 s (bands at 11 k-points) and 10 s (bands at 95 k-points) on 4 vCPUs (AMD EPYC).", "Our DFT code, HSE06 single point with band energies (6 atoms, 64 k-points, bands at 2 k-points): 22 s on 16 vCPUs (Intel Xeon).", "Our DFT code, r²SCAN single point with band energies (6 atoms, 128 k-points, bands at 4 k-points): 6 s on 4 vCPUs (Intel Xeon).", "Our DFT code, r²SCAN DFPT Γ-point phonons, permittivity and Born charges with their ground state (6 atoms, 96 k-points, 324-point k-mesh for the density and further k-points of its own for the field's response): 41 s on 16 vCPUs (Intel Xeon).", "pydefect, finite-size charge corrections, 23 runs: 2 to 3 s each on 4 vCPUs (AMD EPYC), summing to 48 s.", "Its runs, timed or not, include those on the perfect crystal, and any on an element, but not those behind its hull of competing phases."]}}